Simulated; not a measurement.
{"formula": "Fe2InSnO6", "space_group": "P1", "property": "lattice thermal conductivity", "of": {"temperature_K": 300}, "method": {"name": "the phonons' Boltzmann equation with three-phonon, four-phonon and isotope scattering but none by spins, and wave-like tunnelling between branches, on forces from r²SCAN+U", "program": "The DFT code, phono3py 4.13 and FourPhonon 1.3, with our own scripts for the force constants", "known_error": "In our test of r²SCAN near 300 K on 44 crystals that are bonded in three dimensions, it lay typically 13% above single crystals' measured values and 50% above polycrystals', and one in ten was off by a factor of 2. None of those was a metal or a magnet, or held hydrogen."}, "notes": ["The crystal is taken as perfectly ordered, and any mixing of its elements on one kind of site, as in a solid solution, would usually lower the conductivity, and greatly if their masses differ widely.", "The conductivity is a mean over directions, for the perfect lattice as it is at 0 K, whether or not that survives to this temperature.", "The force constants were fitted to the forces in 296 randomly displaced supercells, with Born charges found by perturbation theory with PBEsol+U, on the crystal as relaxed in that, with a U of 3.5 eV on Fe.", "The forces are those of the ferrimagnetic state that was calculated, at 0 K. Heat that the spins carry is left out, and so is their scattering of phonons. That scattering would lower the lattice's part, above all where the spins are disordered. In our test at 300 K, MnF₂, MnO and MnTe, and NiO and Fe₂O₃ with a U, came out at 0.7 to 1.4 times their measured conductivities, but Cr₂O₃ at 3.4 times.", "The strongest bonds set the cubic forces' share, which says little of a loosely held atom.", "The carriers' medians are weighted by the heat that each mode carries, and that of the free path needn't be the product of the other two. These medians follow whichever modes still carry the heat, so more scattering can raise them.", "Branches are counted from the lowest at each wavevector.", "The phonons' mesh has 891 wavevectors, and a listed mode's share of the heat is that of all its equivalent wavevectors together. The modes nearest Γ also stand for the longer waves that the mesh misses, so their shares, and those of the lowest frequencies, depend on the mesh.", "Tunnelling between branches is in the conductivity, and is left out of the shares of the heat and of the medians.", "An element's sites are numbered in the order in which the structure lists them.", "The heat capacity and the diffusivity too are the vibrations' alone.", "Wavevectors q are in the reciprocal axes of the conventional cell.", "The values leave out spin–orbit coupling.", "The remaining notes are on the crystal's structure and ground state.", "In our tests on oxides, the gap in r²SCAN with a U missed measured ones by 0.5 eV on average, and was about as often too wide as too narrow.", "r²SCAN+U can choose the wrong magnetic order, or give one to a crystal that really has none.", "With a U, an order of the d orbitals can distort a crystal far more than it really does."], "caution": "Some of these results are doubtful; see the notes after them.", "structure": {"cell": {"a": 5.291, "b": 5.331, "c": 5.586, "alpha": 90.84, "beta": 117.63, "gamma": 119.67}, "sites": [["Fe", "1a", 0, 0, 0], ["Fe", "1a", 0.0014, 0.5036, 0.4954], ["In", "1a", 0.4243, 0.712, 0.1377], ["Sn", "1a", 0.4175, 0.2081, 0.626], ["O", "1a", 0.202, 0.3926, 0.3199], ["O", "1a", 0.205, 0.2849, 0.8199], ["O", "1a", 0.4964, 0.1129, 0.3108], ["O", "1a", 0.5332, 0.9223, 0.8168], ["O", "1a", 0.8987, 0.6107, 0.8103], ["O", "1a", 0.9258, 0.8167, 0.3143]], "relaxed_in": "r²SCAN+U (U = 2.5 eV on Fe)", "starting_structure": "a calculated one from the Alexandria database"}, "values": {"conductivity_W_per_m_K": 8.3, "conductivity_by_axis_W_per_m_K": {"a": 8.0, "b": 8.5, "c": 8.0}, "principal_conductivities_W_per_m_K": [7.6, 8.5, 8.8], "isotopically_pure_conductivity_W_per_m_K": 8.3, "conductivity_in_100_nm_grains_W_per_m_K": 4.9, "conductivity_by_axis_within_one_100_nm_grain_W_per_m_K": {"a": 4.8, "b": 5.0, "c": 4.8}, "frequency_below_which_heat_is_carried_in_100_nm_grains_cm-1": {"50%": 83, "90%": 214}, "percent_of_heat_by_the_lowest_three_branches_in_100_nm_grains": 75, "lattice_thermal_diffusivity_mm2_per_s": 2.9, "isochoric_heat_capacity_MJ_per_m3_K": 2.83, "heat_carriers": {"median_free_path_nm": 65, "median_speed_km_per_s": 3.2, "median_lifetime_ps": 15, "percent_of_heat_capacity_that_carries_half_the_heat": 0.5}, "frequency_below_which_heat_is_carried_cm-1": {"50%": 61, "90%": 156}, "percent_of_heat_by_frequency_cm-1": {"0 to 25": 4, "25 to 50": 30, "50 to 75": 25, "75 to 100": 20, "100 to 125": 6, "125 to 150": 3, "150 to 175": 3, "175 to 200": 2, "200 to 225": 2, "225 to 250": 1, "over 250": 4}, "percent_of_heat_by_branch": {"1": 22, "2": 32, "3": 32, "4": 3, "5": 2, "6": 2, "7 to 30": 8}, "modes_that_carry_the_most_heat": [{"branch": 3, "at": "q = (0, 0, 1/9)", "equivalent_wavevectors": 2, "frequency_cm-1": 49, "speed_km_per_s": 6.0, "lifetime_ps": 82, "percent_of_heat": 5.3}, {"branch": 3, "at": "q = (1/11, −1/9, 0)", "equivalent_wavevectors": 2, "frequency_cm-1": 53, "speed_km_per_s": 6.7, "lifetime_ps": 42, "percent_of_heat": 3.5}, {"branch": 3, "at": "q = (1/11, 0, −1/9)", "equivalent_wavevectors": 2, "frequency_cm-1": 50, "speed_km_per_s": 6.5, "lifetime_ps": 38, "percent_of_heat": 2.9}, {"branch": 3, "at": "q = (0, 1/9, 0)", "equivalent_wavevectors": 2, "frequency_cm-1": 56, "speed_km_per_s": 6.5, "lifetime_ps": 36, "percent_of_heat": 2.8}, {"branch": 2, "at": "q = (1/11, 0, 0)", "equivalent_wavevectors": 2, "frequency_cm-1": 28, "speed_km_per_s": 3.5, "lifetime_ps": 120, "percent_of_heat": 2.6}, {"branch": 3, "at": "q = (1/11, 0, 0)", "equivalent_wavevectors": 2, "frequency_cm-1": 51, "speed_km_per_s": 6.3, "lifetime_ps": 29, "percent_of_heat": 2.0}, {"branch": 1, "at": "q = (1/11, 0, 0)", "equivalent_wavevectors": 2, "frequency_cm-1": 24, "speed_km_per_s": 3.3, "lifetime_ps": 84, "percent_of_heat": 1.6}, {"branch": 2, "at": "q = (−1/11, 1/9, 1/9)", "equivalent_wavevectors": 2, "frequency_cm-1": 35, "speed_km_per_s": 3.3, "lifetime_ps": 81, "percent_of_heat": 1.5}], "heat_capacity_weighted_anharmonic_linewidth_percent_of_frequency": 2.1, "cubic_forces_at_classical_thermal_displacements_percent_of_harmonic": 16, "four_phonon_percent_of_heat_carrying_phonons_scattering": 4, "tunnelling_percent_of_conductivity": 4}, "ground_state": {"method": "r²SCAN+U", "program": "dft", "energy_above_hull_meV_per_atom": 39, "magnetic_order": "ferrimagnetic"}, "notes_on_the_results": {"notes": ["Those differ slightly, which adds to the error of any difference between the runs, and can by itself fail a check.", "The direction of the lowest principal value lies 38° from c.", "The conductivity would be 4% higher without four-phonon scattering, and unchanged in the relaxation-time approximation.", "Our own correction for the longest sound waves, which phono3py's mesh samples poorly, gives 16% of the conductivity.", "The grains' walls are taken to scatter every phonon. The conductivity in grains includes 0.37 W/(m K) of tunnelling, which was calculated again with the walls' scattering added to the modes' widths. The values by axis within one grain include tunnelling.", "Tunnelling isn't calculated again for the mean values without four-phonon scattering and with one isotope of each element, but is held at 0.36 W/(m K).", "By the fitted force constants, the lowest optical mode at Γ is 130 cm⁻¹, with 37% of its kinetic energy on Fe (23% on Fe2 and 14% on Fe1), 34% on In and 23% on Sn; and the lowest mode of the waves that double the cell, at q = (1/2, 0, 0), is 89 cm⁻¹, with 43% of its kinetic energy on In, 24% on Sn, 20% on Fe (14% on Fe2) and 13% on O. A mode can be low because its atoms are heavy, so these shares needn't show which atom is held most loosely.", "A separate calculation of its harmonic spectrum, by frozen waves, found no imaginary mode at its own wavevectors.", "The remaining notes are on the crystal's structure and ground state.", "The crystal's relaxation began in space group R3 with 10 atoms in the primitive cell, and didn't keep that symmetry.", "The lowest calculated mixture of competing phases rests on the fitted energy of Fe, with which that metal's compounds are usually off by 0.1 eV for each of its atoms, and seldom by over 0.3. Alloys and other metal-rich compounds of Fe are left out in r²SCAN+U, and one of them might lower the mixture."]}, "run_times": {"this_property": ["Drawing of randomly displaced supercells: 2 s on 4 vCPUs (AMD EPYC).", "r²SCAN+U single point, 296 runs (spin-polarised): from 21 s (30 atoms, 18 k-points) to 4.2 min (50 atoms, 18 k-points) on 16 vCPUs (AMD EPYC), summing to 3.9 h.", "r²SCAN+U single point, 4 runs (spin-polarised): from 5.1 min (30 atoms, 18 k-points) to 11 min (50 atoms, 12 k-points) on 16 vCPUs (AMD EPYC), summing to 32 min.", "PBEsol+U single point, 4 runs (10 atoms, spin-polarised): from 12 s (48 k-points, light settings) to 39 s (100 k-points) on 4 vCPUs (AMD EPYC), summing to 1.7 min.", "PBEsol+U single point (10 atoms, 384 k-points, spin-polarised): 21 s on 16 vCPUs (AMD EPYC).", "PBEsol+U search for the lowest filling of the orbitals, 2 runs (10 atoms, 3×3×3 k-mesh, spin-polarised, light settings): 18 to 85 s each on 4 vCPUs (AMD EPYC).", "PBEsol+U relaxation, 2 runs (10 atoms, spin-polarised): 28 s (7×7×7 k-mesh, 2 steps) and 50 s (180 k-points, 8 steps) on 16 vCPUs (AMD EPYC).", "PBEsol+U single point with band energies, 2 runs (10 atoms, 7×7×7 k-mesh, spin-polarised): 21 s (bands at 22 k-points) and 53 s (bands at 506 k-points) on 16 vCPUs (AMD EPYC).", "PBEsol+U DFPT permittivity and Born charges with their ground state (10 atoms, 7×7×7 k-mesh, 8×8×8 k-mesh for the field's response in a reduced basis, 800-point k-mesh for the sum of the electric susceptibility, spin-polarised): 6.8 min on 16 vCPUs (AMD EPYC).", "phono3py and FourPhonon, phonon Boltzmann transport with three-phonon scattering and randomly sampled four-phonon processes, after a fit of force constants to given forces (10 atoms, 891 three-phonon q-points): 14 min on 16 vCPUs (Intel Xeon).", "Together these used 78 vCPU-hours."]}}